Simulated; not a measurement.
{"formula": "HfS3", "space_group": "P2_1/m", "property": "core-level shift in X-ray photoemission", "of": {"line": "Hf 4f", "reference": "hafnium, in space group 194"}, "method": {"name": "r²SCAN without spin–orbit coupling, with a core electron taken out of one atom in a supercell of 32 atoms, and the valence electrons relaxed (ΔSCF). Our own script subtracts the reference crystal's result", "program": "VASP 6.6.1, with our DFT code and pydefect 0.10.1 for a charged supercell's images", "known_error": "In our tests on 31 lines of mostly covalent crystals with a gap and no oxygen or halogen, it missed the measured shifts by 0.3 eV on average, usually too high, and by about 0.9 in diamond, AlN and ZnS, while in ionic oxides most shifts were about 1 eV too high."}, "notes": ["The hole leaves the supercell charged. The screening part includes a correction of +0.35 eV for its periodic images, with the electrons' permittivity of 5.2 to 7.8 that our DFT code gives in r²SCAN.", "Counted from the valence band's top, as the known error's measurements of such crystals are too, a shift tells as much of that top as of the atom's charge. Counted from the Fermi level, as most spectra are, the line would lie higher by up to that top's real distance from the conduction band. The top is r²SCAN's, whose error differs between kinds of state, so a small shift between two crystals with unlike tops may be the functional's.", "A positive shift is a higher binding energy than the reference's. The initial-state part is from the level's depth in the ground state, and the screening part is positive where the hole is screened less well than in the reference. Satellites, vibrations and surfaces are left out.", "The level's depth is from the crystal's own cell, and the screening part from two runs of the supercell with the same settings, with the hole and without. There the hole's atom is a species of its own, and the others may have softer PAW files.", "The reference was calculated at its measured structure.", "The remaining notes are on the crystal's structure and ground state.", "The gap in r²SCAN+rVV10 is typically 20 to 30% too narrow, by our tests."], "values": {"binding_energy_from_the_valence_band_top_eV": 14.95, "binding_energy_shift_eV": 0.75, "initial_state_part_eV": -0.17, "screening_part_eV": 0.92, "counted_from": "the valence band's top", "reference_counted_from": "the Fermi level"}, "structure": {"cell": {"a": 5.104, "b": 3.596, "c": 8.987, "beta": 97.43}, "sites": [["Hf", "2e", 0.215, 0.25, 0.3453], ["S", "2e", 0.0301, 0.25, 0.8276], ["S", "2e", 0.6232, 0.25, 0.8301], ["S", "2e", 0.7377, 0.25, 0.4467]], "relaxed_in": "r²SCAN+rVV10", "starting_structure": "a calculated one from the Materials Project"}, "ground_state": {"method": "r²SCAN+rVV10", "program": "our DFT code", "energy_above_hull_meV_per_atom": 0, "magnetic_order": "none"}, "run_times": {"this_property": ["Our DFT code, r²SCAN DFPT permittivity and Born charges with their ground state (8 atoms, 120 k-points, 120-point k-mesh for the density and further k-points of its own for the field's response): 24 s on 16 vCPUs (AMD EPYC).", "pydefect, image-charge correction: 2 s on 4 vCPUs (AMD EPYC).", "Its runs, timed or not, include those on its reference."]}}